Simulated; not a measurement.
{"formula": "NaCuCdF6", "space_group": "P-31c", "property": "relaxed structure and formation energy", "method": {"name": "r²SCAN", "program": "dft", "known_error": "On oxides and halides in our tests, it missed measured formation enthalpies by 0.07 eV per atom and volumes by 1% on average. Its competing phases and elements may have used any of our builds. Put on one zero, their energies agreed within 0.13 meV per atom in nine of ten, but about one magnetic run in fifty ended in another state."}, "notes": ["A learned potential took the relaxation's first steps, and DFT finished it. No distortion of lower symmetry was looked for, except any that an order of spins or orbitals brings, so the crystal may be unstable against one.", "The hull is built from a list of measured and predicted phases of these elements, in the same method. Most of those were relaxed by a learned potential and then loosely by DFT, which in a few left the potential's cell as it was.", "In our tests the cohesive energies of 22 transition metals missed by 0.4 eV per atom on average, and a compound carries its elements' errors in proportion.", "The formation energy is relative to bcc Na, fcc Cu, hcp Cd and F₂ molecules.", "Our list of phases has no other structure of this formula, so none was compared.", "r²SCAN can choose the wrong magnetic order, or give one to a crystal that really has none."], "caution": "Some of these results are doubtful; see the notes after them.", "structure": {"cell": {"a": 5.497, "c": 9.121}, "sites": [["Na", "2b", 0, 0, 0], ["Cu", "2c", "1/3", "2/3", 0.25], ["Cd", "2d", "2/3", "1/3", 0.25], ["F", "12i", 0.0465, 0.3808, 0.1346]], "relaxed_in": "r²SCAN", "before_relaxation": {"source": "a calculated one from the Alexandria database", "space_group": "P-31c", "cell": {"a": 5.597, "c": 9.358}, "sites": [["Na", "2b", 0, 0, 0], ["Cu", "2c", "1/3", "2/3", 0.25], ["Cd", "2d", "2/3", "1/3", 0.25], ["F", "12i", 0.0445, 0.3803, 0.1354]]}}, "values": {"formation_energy_eV_per_atom": -2.252, "energy_above_hull_meV_per_atom": 16, "cohesive_energy_eV_per_atom": 3.51, "band_gap_eV": 2.15, "gap_is_direct": false, "least_direct_gap_eV": 2.39, "density_g_per_cm3": 4.35, "volume_Å3_per_atom": 13.26, "magnetic_order": "ferromagnetic", "kind_of_order_is_decided_in_this_method": false, "net_moment_μB_per_formula_unit": 2.0, "dimensions_of_bonding": 3, "is_polar": false, "nearest_neighbours_Å": {"Cu–F": 1.89, "Cd–F": 2.23, "Na–F": 2.33}, "neighbours": {"Na": "6 F at 2.33 Å [NaF₆ octahedron, angles 85 to 95°]", "Cu": "6 F at 1.89 Å [CuF₆ octahedron]", "Cd": "6 F at 2.23 Å [CdF₆ octahedron, angles 72 to 100°]", "F": "1 Cu at 1.89 Å, 1 Cd at 2.23 Å and 1 Na at 2.33 Å"}, "shortest_distances_of_other_pairs_Å": {"Cu–Cd": 3.17, "Na–Cu": 3.91, "Na–Cd": 3.91}, "lowest_mixture_of_other_formulas": [{"formula": "NaCuF4", "space_group": "Cmc2_1", "share_of_atoms": 0.667, "formation_energy_eV_per_atom": -2.153, "structure_is_from": "our own calculations"}, {"formula": "CdF2", "space_group": "Fm-3m", "share_of_atoms": 0.333, "formation_energy_eV_per_atom": -2.495, "structure_is_from": "the Materials Project"}], "energy_above_that_mixture_meV_per_atom": 16}, "notes_on_the_results": {"notes": ["The lowest orders that were compared lie within 1 meV per magnetic atom of each other, so in this method the crystal would order only below about 10 K, if at all, unless other pairs of spins couple more strongly.", "Through its 6 F, Na shares corners with 6 Cu and 6 Cd. Through its 6 F, Cu shares edges with 3 Cd, and corners with 6 Na. Through its 6 F, Cd shares edges with 3 Cu, and corners with 6 Na.", "The magnetic order is undecided, since the lowest states are too close to rank with confidence.", "The band gap runs from the top of the valence bands at a point near k = (0.66, −0.32, 0.31) in the majority spin to the bottom of the conduction bands at a point near k = (0.46, 0.07, 0.3) in the other. The least direct gap within one spin lies at a point near k = (0.58, −0.29, 0.35). Here k is in the reciprocal axes of the conventional cell.", "Without a U, the gap in r²SCAN of a compound with moments on an open d shell can be several times too narrow."]}, "run_times": {"relaxation_and_ground_state": ["The learned potential PET-MAD, first guess at the structure, which DFT may not use (18 atoms): 7 s on 4 vCPUs (AMD EPYC).", "r²SCAN single point, 8 runs: from 7 s (18 atoms, 24 k-points, light settings) to 28 s (36 atoms, 12 k-points, spin-polarised, light settings) on 4 vCPUs (Intel Xeon), summing to 2.1 min.", "r²SCAN single point, 3 runs (spin-polarised): from 10 s (18 atoms, 196 k-points) to 22 s (36 atoms, 98 k-points) on 16 vCPUs (Intel Xeon), summing to 44 s.", "r²SCAN relaxation (18 atoms, 48 k-points, spin-polarised, 5 steps): 15 s on 16 vCPUs (Intel Xeon).", "r²SCAN single point with band energies, 3 runs (18 atoms, 196 k-points, spin-polarised): from 16 s (bands at 33 k-points) to 36 s (bands at 48 k-points) on 16 vCPUs (Intel Xeon), summing to 74 s.", "Together these used 45 vCPU-minutes."]}}